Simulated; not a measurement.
{"formula": "HfTe5", "space_group": "Cmcm", "property": "vacancy", "of": {"defect": "Hf vacancy", "charge": 0}, "method": {"name": "r²SCAN+rVV10 supercell, relaxed in a fixed cell", "program": "dft", "known_error": "In 25 pure metals the vacancy's energy was 0.3 eV from the measured one on average and up to 1.1 eV off; no alloy or metallic compound was checked, and of magnetic compounds only two oxides, whose O vacancies were 0.3 and 0.9 eV too high."}, "notes": ["It is in a supercell of 60 atoms that repeats every 12.4 Å.", "Its cell was run without spin, so no moment was looked for. The defect shifts the Fermi level of so small a cell, so the energy can lie 0.5 eV above a lone defect's.", "In the compound the chemical potential of Hf is at most its element's, and wherever it is lower, the vacancy costs less by as much.", "The values leave out spin–orbit coupling."], "caution": "Some of these results are doubtful; see the notes after them.", "structure": {"cell": {"a": 3.997, "b": 14.731, "c": 13.71}, "sites": [["Hf", "4c", 0, 0.184, 0.25], ["Te", "4c", 0, 0.8335, 0.25], ["Te", "8f", 0, 0.2891, 0.0657], ["Te", "8f", 0, 0.4294, 0.6495]], "relaxed_in": "r²SCAN+rVV10", "starting_structure": "a measured one from the Crystallography Open Database"}, "values": {"formation_energy_with_its_atom_put_in_its_element_eV": 4.63, "the_same_with_no_atom_moved_eV": 5.14, "element_as": "hcp Hf (space group P6_3/mmc)", "change_of_net_moment_muB": null}, "ground_state": {"method": "r²SCAN+rVV10", "program": "dft", "energy_above_hull_meV_per_atom": 0, "magnetic_order": "none"}, "notes_on_the_results": {"notes": ["The energy with no atom moved is rough, since it adds the gain by relaxing as found on the relaxation's coarser k-points.", "Relaxing moves the nearest atoms: 8 Te by between 1.05 Å inwards and 0.10 Å outwards. The distances that shorten by 0.4 Å or more, to under 3.6 Å, are 2 Te–Te from 3.96 to 3.14 Å.", "The final run's finer k-points raised the vacancy's energy by 0.12 eV, which is included. A learned potential (PET-OMat) gave DFT its first guess. It also pushed the atoms around this vacancy to look for other minima, and the lowest that it reached in that way led DFT to the form that counts. Such a search can miss a still lower one. Also relaxed: the same site from its first guess, 0.09 eV higher (its largest move is Te's 0.65 Å and its shortest new contact is Te–Te at 3.53 Å).", "The remaining notes are on the crystal's structure and ground state.", "The ground state's bands, in r²SCAN+rVV10, touch or overlap only slightly, and that functional can close a real gap.", "Spin–orbit coupling takes the ground state's density of states at the Fermi level from 0.04 to 0.01 per eV per atom."]}, "run_times": {"this_property": ["The learned potential PET-OMat, relaxations of a supercell with a vacancy (59 atoms, 1 defect position): 53 s on 16 vCPUs (AMD EPYC).", "r²SCAN+rVV10 relaxation in a fixed cell, 4 runs (8 k-points): from 88 s (59 atoms, 8 steps) to 3.9 min (59 atoms, 14 steps) on 16 vCPUs (AMD EPYC), summing to 10 min.", "r²SCAN+rVV10 single point, 4 runs: from 38 s (12 atoms, 360 k-points) to 3.4 min (59 atoms, 72 k-points) on 16 vCPUs (AMD EPYC), summing to 8.0 min.", "r²SCAN+rVV10 single point (12 atoms, 40 k-points): 25 s on 4 vCPUs (Intel Xeon Platinum 8259CL).", "Together these used 5.1 vCPU-hours.", "Its runs, timed or not, include those on the perfect crystal, but not any shared ones behind its element's energy."]}}